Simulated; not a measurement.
{"formula": "Eu2PdZn", "space_group": "Pmc2_1", "property": "electric field gradients and quadrupole couplings", "method": {"name": "r²SCAN", "program": "our DFT code", "known_error": "In our tests on 74 crystals, none a known magnet or with a U, 83 quadrupole couplings lay typically 10% from the measured ones, but small ones can be far off, and in four salts with nearly degenerate d orbitals Fe's Mössbauer splittings were mostly 1.6 to 3 times too large."}, "notes": ["The gradients are for atoms at rest. Vzz is the tensor's principal value of largest size. A coupling is the size of eQVzz/h, for the isotope's tabulated quadrupole moment Q (Stone, IAEA, INDC(NDS)-0833, 2021). A site's number counts its element's sites in the structure's order.", "Spin–orbit coupling is left out, which can move the gradients at and beside Eu. In our tests it moved some heavy elements' by next to nothing, and Bi's in Bi₂Se₃ by over half.", "The gradient at Pd is what is left of large parts that cancel. In our repeats of gradients over 0.3 × 10²¹ V/m² that passed our other checks, our DFT code's and VASP's sizes differed by over a quarter at 3 of 36 sites of Pd and 12 of 55 of Pt.", "We haven't compared a gradient at Eu with measurement, so the known error doesn't cover it.", "The gradients are those of the magnetic state, whose order, uneven filling of the orbitals or slight distortion can give a site a gradient or an asymmetry that the structure's symmetry forbids. Where it makes a site's atoms differ, the largest is given. An NQR line leaves out the hyperfine field of that order, which would split it.", "The remaining notes are on the crystal's structure and ground state.", "r²SCAN puts Eu's filled 4f levels too high, which narrows the gap of a compound of divalent Eu or closes it, and its volume can be 5% too small.", "r²SCAN can choose the wrong magnetic order in a metal."], "caution": "Some of these results are doubtful; see the notes after them.", "values": {"sites": {"Eu1": {"Vzz_1e21_V_per_m2": -7.64, "asymmetry": 0.45, "isotope": "151Eu", "quadrupole_coupling_size_MHz": 167, "highest_NQR_line_MHz": 48.3}, "Eu2": {"Vzz_1e21_V_per_m2": 8.18, "asymmetry": 0.92, "isotope": "151Eu", "quadrupole_coupling_size_MHz": 179, "highest_NQR_line_MHz": 47.9}, "Pd": {"Vzz_1e21_V_per_m2": 5.83, "asymmetry": 0.83, "isotope": "105Pd", "quadrupole_coupling_size_MHz": 93.0, "highest_NQR_line_MHz": 25.3}, "Zn": {"Vzz_1e21_V_per_m2": 4.48, "asymmetry": 0.76, "Vzz_axis": "at 89° to its shortest bond (to Pd)", "isotope": "67Zn", "quadrupole_coupling_size_MHz": 13.2, "highest_NQR_line_MHz": 3.64}}}, "structure": {"cell": {"a": 4.413, "b": 5.99, "c": 7.962}, "sites": [["Eu", "2a", 0, 0.1345, 0], ["Eu", "2b", 0.5, 0.381, 0.3579], ["Pd", "2a", 0, 0.3516, 0.6468], ["Zn", "2b", 0.5, 0.1345, 0.708]], "relaxed_in": "r²SCAN", "starting_structure": "a guess, made by putting other elements into another crystal's structure, and relaxing or resizing it with learned potentials"}, "ground_state": {"method": "r²SCAN", "program": "our DFT code", "energy_above_hull_meV_per_atom": 0, "magnetic_order": "ferromagnetic"}, "notes_on_the_results": {"notes": ["At Eu1, Eu2 and Pd, a coarser mesh of k-points may change the gradient by up to a quarter, or by 0.04 × 10²¹ V/m² where it is small.", "Where the asymmetry is near 1, Vzz's sign and axis say little."]}, "run_times": {"this_property": ["Our DFT code, r²SCAN single point with electric field gradients, 2 runs (8 atoms, spin-polarised): 3.2 min (864 k-points) and 6.5 min (1,936 k-points) on 16 vCPUs (Intel Xeon)."]}}